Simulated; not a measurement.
{"step": "HCOOH* → COOH* + H*", "covered_by": "C6H6*, 2 in the cell, or 1.2 a nm²", "abbreviations": {"C6H6": "benzene, C6H6"}, "face": "Mo(321)", "about": "Part of a network of reactions for the thermal atomic layer deposition of Mo on itself. The slab was cut from the crystal at rev-vdW-DF2's lattice (a = 3.149 Å), and is 8.2 Å thick, with its lowest 45% of atoms held. It has narrow (110) terraces, between close-packed steps. In rev-vdW-DF2's tests of this slab with Cl, CO and an adatom, a finer k-mesh than the energies' moved an energy of adsorption by up to 0.02 eV (0.9%), a wider cell (where the site was the same) by 0.010 eV (0.5%), and more held layers by 0.007 eV (0.4%), where the percentages are of those energies' mean size.", "method": "Plane-wave PAW DFT in our DFT code. rev-vdW-DF2 made the structures and vibrations, from starts that learned potentials proposed, and r²SCAN+rVV10, optB88-vdW and RPBE are single points on those structures. optB88-vdW is close kin to rev-vdW-DF2, so their agreement shows little. RPBE has no dispersion, so it binds large fragments too weakly, to the slab and to each other. A star marks what is adsorbed. Energies are electronic, with no zero-point energy unless they say so. PET-MAD ran with D3 dispersion. The slab is Mo99, with its lowest 45 atoms held, in a cell of 1.67 nm² by 25 Å, with a dipole correction. Its k-mesh is 2×2 shifted for structures and 2×2 shifted for energies, which are extrapolated from a Gaussian smearing of 0.2 eV. Each energy had a search for lower electronic states. rev-vdW-DF2's also tested for a magnet, and the other methods have spin only where it found one. In a bond or a structure the slab's atoms are marked (s) and the layer's (l), and z is from the slab's highest atom under the layer alone. Atoms count as bonded within 1.22 times the sum of their covalent radii plus 0.1 Å, and hollows of different stacking aren't told apart. Wavenumbers are with the slab held still, so by the reduced mass the stretch of a bond to one of its atoms is too low, by up to about half where that atom is much the lighter. The layer is held still too, so the stretch of a heavy atom's bond to one of its light atoms can be several times too low. The layer's copies are spectators, and whatever the equation names is added to them. Every structure has that same count, which stay whole on the slab but are arranged anew, and its energy is taken against the layer alone, as its own search arranged it, which needn't be the lowest way. What is added can squeeze the spectators into the rest of a small cell, which can cost more than on a wide face at this coverage. Only a metal atom that is added, bare or in a complex, may bond to spectators, and not if one of its ligands is their like. Any other bond to one counts as another species, and so as another step. Whether such a layer would form, or last at a process's temperature, isn't tested here. Each reactant and product is at its lowest found, in a cell of its own with the whole layer.", "the_layer_alone_in_rev-vdW-DF2": {"copies_by_their_bonds": {"C to 1 Mo (×2); C to 2 Mo (×4)": 2}}, "search": "The learned potential PET-MAD began 18 scans and 40 guesses with the bonds half made, tried tops in 64 further arrangements of the spectators, and refined the lowest. DFT tried 3 of its lowest paths, and a lower one may exist. Moves between sites, of the spectators too, are taken to be faster than the step.", "known_errors": ["Against 15 barriers of small molecules on Ru, Rh, Ir and NiAl, derived from measurements (three are those of functionals that match molecular beams, one of them RPBE), the mean absolute error was 0.41 eV (46% of the mean size) in rev-vdW-DF2, 0.50 (55%) in r²SCAN+rVV10, 0.35 (39%) in optB88-vdW and 0.16 (18%) in RPBE. On average rev-vdW-DF2 put the 7 from the gas 0.56 eV (77%) too low, the 5 splittings on the surface 0.29 eV (31%) too low and the 3 recombinations 0.28 eV (22%) too high. In rev-vdW-DF2, 29 differences between them of over 0.2 eV (0.87 on average) were 58% off, and 86% had the right sign. So rev-vdW-DF2 missed our pass mark (0.2 eV and 25%, with differences under 50% off and 85% right in sign). RPBE met it. Trends between faces are barely tested. No measured case had a halogen, a precursor or a large ligand, or was on Mo or a silicide.", "That check is of clean faces. Among spectators only two values were checked, water's binding among O on Ru and CO's barrier to burning among O on Rh (with 0.44 of a layer, against the measured 0.5), and the mean absolute error was 0.18 eV (20% of the mean size) in rev-vdW-DF2, 0.33 (37%) in r²SCAN+rVV10, 0.18 (21%) in optB88-vdW and 0.27 (30%) in RPBE. These are too few for a pass.", "A lower arrangement may exist. A fragment that is no step's reactant has seldom had such a start.", "Of 161 random states and tops on covered faces, a search twice as long from another seed found one lower by over 0.1 eV for 29 (18%), by 1.12 eV at most, and only a higher one for 25. It found one for 1 of the 2 that had none.", "In 14 random cases with no spin in the narrower cells, VASP's r²SCAN+rVV10 gave the saddles' heights over their two ends within 0.008 eV of this program's on average (1.0% of their mean size), and 0.04 eV at worst."], "outcome": "The top is a saddle that was converged on DFT's forces, with a negative curvature along its mode. DFT relaxations from its two sides gave the structures before and after it. Those could stop at 0.05 eV/Å, so either may be a shelf and no true minimum.", "top_above_the_reactants_eV": {"covered": {"rev-vdW-DF2": 0.3, "r²SCAN+rVV10": 0.3, "optB88-vdW": 0.36, "RPBE": 0.44, "range": "0.14 eV, 40% of their mean size (0.06 eV without RPBE)"}, "clean": {"rev-vdW-DF2": 0.31, "r²SCAN+rVV10": 0.3, "optB88-vdW": 0.37, "RPBE": 0.45}}, "top_above_the_free_molecule_eV": {"covered": {"rev-vdW-DF2": -1.52, "r²SCAN+rVV10": -1.8, "optB88-vdW": -1.48, "RPBE": -0.63, "range": "1.17 eV, 86% of their mean size (0.32 eV without RPBE)", "signs": "agree"}, "clean": {"rev-vdW-DF2": -1.45, "r²SCAN+rVV10": -1.75, "optB88-vdW": -1.39, "RPBE": -0.62}}, "top_above_the_products_eV": {"covered": {"rev-vdW-DF2": 0.91, "r²SCAN+rVV10": 0.98, "optB88-vdW": 0.97, "RPBE": 0.9, "range": "0.08 eV, 9% of their mean size (0.07 eV without RPBE)"}, "clean": {"rev-vdW-DF2": 0.91, "r²SCAN+rVV10": 0.98, "optB88-vdW": 0.95, "RPBE": 0.98}}, "reaction_energy_eV": {"covered": {"rev-vdW-DF2": -0.61, "r²SCAN+rVV10": -0.68, "optB88-vdW": -0.62, "RPBE": -0.46, "range": "0.22 eV, 37% of their mean size (0.07 eV without RPBE)", "signs": "agree"}, "clean": {"rev-vdW-DF2": -0.6, "r²SCAN+rVV10": -0.69, "optB88-vdW": -0.58, "RPBE": -0.54}}, "rise_of_the_top_from_the_clean_face_eV": {"rev-vdW-DF2": -0.07, "r²SCAN+rVV10": -0.05, "optB88-vdW": -0.08, "RPBE": -0.02, "range": "0.06 eV, of values near zero (0.03 eV without RPBE)", "signs": "too near zero to tell"}, "rates": {"about": "By transition-state theory, at kT/h over the highest in free energy of the top and the two sides, with no tunnelling, diffusion or count of equivalent paths. Where two fragments meet, a constant is per site, and is to be multiplied by both coverages. The adsorbate's atoms vibrate harmonically on a rigid slab, with imaginary modes and those under 50 cm⁻¹ raised to that, which understates the entropy of what is loosely bound. They leave out the layer's own vibrations and the entropy of its arrangements.", "°C": [200, 300, 400], "forward": {"rev-vdW-DF2_zero_point_change_to_the_top_eV": -0.13, "rev-vdW-DF2_prefactor_over_the_top_at_300_°C_per_s": "4.8e+12", "log10_rate_constant_per_s": {"rev-vdW-DF2": [10.8, 11.2, 11.4], "r²SCAN+rVV10": [10.8, 11.2, 11.4], "optB88-vdW": [10.2, 10.7, 11.0], "RPBE": [9.3, 9.9, 10.4], "range": [1.5, 1.3, 1.0], "range_without_RPBE": [0.6, 0.5, 0.4]}}, "backward": {"rev-vdW-DF2_zero_point_change_to_the_top_eV": -0.02, "rev-vdW-DF2_prefactor_over_the_top_at_300_°C_per_s": "3.8e+12", "log10_rate_constant_per_s": {"rev-vdW-DF2": [3.0, 4.7, 5.9], "r²SCAN+rVV10": [2.3, 4.1, 5.4], "optB88-vdW": [2.4, 4.2, 5.5], "RPBE": [3.1, 4.8, 6.0], "range": [0.8, 0.7, 0.6], "range_without_RPBE": [0.7, 0.6, 0.5]}}, "from_the_gas": {"about": "Of an ideal gas that is trapped at every collision, and then either leaves or takes this step, on 15 sites a nm². It assumes a free way to where the path begins, which may be a ready hole in the layer, so the real chance may be orders of magnitude lower.", "collisions_per_site_and_s_at_10_Pa": [12000.0, 11000.0, 10000.0], "log10_chance_per_collision_if_the_way_in_is_free": {"rev-vdW-DF2": [0.0, 0.0, 0.0], "r²SCAN+rVV10": [0.0, 0.0, 0.0], "optB88-vdW": [0.0, 0.0, 0.0], "RPBE": [0.0, 0.0, 0.0], "range": [0.0, 0.0, 0.0], "range_without_RPBE": [0.0, 0.0, 0.0]}}}, "in_rev-vdW-DF2": {"apart": {"HCOOH*": "O to 1 Mo (×2); C to 2 Mo", "H*": "H to 2 Mo", "COOH*": "O to 2 Mo; C to 3 Mo"}, "along_the_path": {"before": {"eV_against_the_top_on_the_structures_mesh": -0.03, "parting_C2–H3_Å": 1.22, "bonded": "O to 2 Mo; C to 2 Mo; H to 1 Mo"}, "top": {"eV_against_the_top_on_the_structures_mesh": 0.0, "parting_C2–H3_Å": 1.42, "bonded": "O to 2 Mo; C to 2 Mo; H to 1 Mo"}, "after": {"eV_against_the_top_on_the_structures_mesh": -0.8, "parting_C2–H3_Å": 2.95, "bonded": "O to 2 Mo; C to 2 Mo; H to 3 Mo"}}, "at_the_top": {"bonds_to_the_slab_Å": {"O1–Mo(s)": [2.22, 2.23], "C2–Mo(s)": [2.13, 2.57], "H3–Mo(s)": [1.83]}, "own_bonds_Å": {"O1–C2": 1.35, "C2–O4": 1.37, "O4–H5": 0.98}, "bader_charge_e": -0.96, "bader_charges_e": {"O1": -1.13, "C2": 0.81, "H3": -0.12, "O4": -1.08, "H5": 0.55}, "work_function_eV": {"the_layer_alone": 3.82, "with_it": 3.94}, "wavenumbers_cm-1": "524i 102 143 224 247 352 526 544 667 800 994 1108 1281 1631 3470", "to_the_nearest_spectators_Å": ["O4–H(l) 3.45", "H5–H(l) 3.63"], "structure_Å": "O1 0.00 0.00 1.52; C2 0.82 -1.01 1.15; H3 0.01 -2.15 0.94; O4 1.71 -1.33 2.15; H5 2.27 -2.04 1.78; Mo(s) -1.60 -0.08 -0.03; Mo(s) 0.91 1.25 -0.07; Mo(s) 0.50 -1.82 -0.79; H(l) 4.37 0.85 2.04; H(l) 5.46 -3.67 2.42"}}, "notes": ["Some of the clean face's values are from a cell of another width."], "doubts": ["The barrier to getting through the layer from the gas has no estimate here, and may be what limits this step."], "run_times": ["a search for a fragment's layers with the learned potential PET-MAD (207 atoms): 6,317 s on 16 vCPUs (AMD EPYC).", "anneals by molecular dynamics, and relaxations with a learned potential, and not DFT (123 atoms): 147 s on one shared H100.", "relaxations with a learned potential, and not DFT (123 atoms): 2 s on one shared H100.", "rev-vdW-DF2 relaxation of a slab in our DFT code, 4 runs (123 atoms): 201 to 451 s each on 16 vCPUs (AMD EPYC).", "rev-vdW-DF2 single point on a slab in our DFT code, with a search for lower electronic states, 4 runs (123 to 128 atoms): 87 to 1,463 s each on 16 vCPUs (AMD EPYC, Intel Xeon).", "a search for a fragment's poses with the learned potential PET-MAD (104 atoms): 499 s on 16 vCPUs (Intel Xeon).", "a search for a step's saddles with the learned potential PET-MAD, 2 runs (104 to 128 atoms): 1,055 to 1,496 s each on 16 vCPUs (AMD EPYC).", "a search for a fragment's poses among spectators with the learned potential PET-MAD (128 atoms): 425 s on 16 vCPUs (Intel Xeon).", "rev-vdW-DF2 search for a saddle and its ends in our DFT code, with the learned potential PET-MAD choosing the steps (128 atoms): 1,479 s on 16 vCPUs (AMD EPYC).", "r²SCAN+rVV10 single point on a slab in our DFT code, with a search for lower electronic states, 2 runs (123 to 128 atoms): 242 to 324 s each on 16 vCPUs (AMD EPYC, Intel Xeon).", "optB88-vdW single point on a slab in our DFT code, with a search for lower electronic states, 2 runs (123 to 128 atoms): 94 to 144 s each on 16 vCPUs (AMD EPYC, Intel Xeon).", "RPBE single point on a slab in our DFT code, with a search for lower electronic states, 2 runs (123 to 128 atoms): 43 to 51 s each on 16 vCPUs (AMD EPYC, Intel Xeon).", "rev-vdW-DF2 force constants of an adsorbate by finite differences in our DFT code (128 atoms): 3,068 s on 16 vCPUs (Intel Xeon)."]}